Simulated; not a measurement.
{"formula": "HfNi2Si2", "space_group": "I4/mmm", "property": "vacancy", "of": {"defect": "Si vacancy", "charge": 0}, "method": {"name": "r²SCAN supercell, relaxed in a fixed cell", "program": "dft", "known_error": "In 25 pure metals the vacancy's energy was 0.3 eV from the measured one on average and up to 1.1 eV off; no alloy or metallic compound was checked, and of magnetic compounds only two oxides, whose O vacancies were 0.3 and 0.9 eV too high."}, "notes": ["It is in a supercell of 60 atoms that repeats every 9.6 Å.", "In the compound the chemical potential of Si is at most its element's, and wherever it is lower, the vacancy costs less by as much.", "The values leave out spin–orbit coupling."], "structure": {"cell": {"a": 3.727, "c": 9.607}, "sites": [["Hf", "2a", 0, 0, 0], ["Ni", "4d", 0, 0.5, 0.25], ["Si", "4e", 0, 0, 0.3802]], "relaxed_in": "r²SCAN", "starting_structure": "a calculated one from the Materials Project"}, "values": {"formation_energy_with_its_atom_put_in_its_element_eV": 2.72, "the_same_with_no_atom_moved_eV": 3.1, "element_as": "Si (space group Fd-3m)", "change_of_net_moment_muB": 0.0}, "ground_state": {"method": "r²SCAN", "program": "dft", "energy_above_hull_meV_per_atom": 0, "magnetic_order": "none"}, "notes_on_the_results": {"notes": ["Relaxing moves the nearest atoms: 4 Ni by 0.14 Å inwards; 1 Si by 0.33 Å inwards. The distances that shorten by 0.4 Å or more, to under 3.6 Å, are 4 Ni–Si from 4.01 to 3.59 Å.", "A learned potential (PET-OMat) gave DFT its first guess, and found no other low minimum by pushing the atoms around this vacancy. From the undistorted crystal, DFT reached the same energy."]}, "run_times": {"this_property": ["The learned potential PET-OMat, relaxations of a supercell with a vacancy (59 atoms, 1 defect position): 27 s on 16 vCPUs (AMD EPYC).", "r²SCAN relaxation in a fixed cell, 3 runs (3×3×3 k-mesh): from 47 s (59 atoms, 4 steps) to 53 s (59 atoms, 6 steps) on 16 vCPUs (AMD EPYC), summing to 2.5 min.", "r²SCAN single point, 7 runs: from 30 s (5 atoms, 2,160 k-points) to 2.1 min (59 atoms, 180 k-points) on 16 vCPUs (AMD EPYC), summing to 8.7 min.", "r²SCAN single point (5 atoms, 324 k-points): 7 s on 4 vCPUs (AMD EPYC).", "Together these used 3.1 vCPU-hours.", "Its runs, timed or not, include those on the perfect crystal, but not any shared ones behind its element's energy."]}}